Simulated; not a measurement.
{"material": "amorphous SiO₂/largely crystalline HfO₂ with an oxide layer of Mg, at 3.6×10¹⁴ cations/cm²", "family": "thinner and thicker dipole layers between amorphous silica and largely crystalline hafnia", "design": {"dopant": "Mg", "codopant": null, "share": 50, "cations": 4}, "added_cations_1e14_per_cm2": {"Mg": 3.63}, "method": "Learned potentials made this structure. NEP89 quenched the two films, and PET-MAD relaxed them, and then, with every mass set to 25 u, melted the middle of the stack at 5000 K, held it at 3200 K for 4.5 ps, cooled it to 1400 K in 9 ps and then to 100 K, and relaxed it. r²SCAN at 500 eV (PAW, Γ point, dipole correction) then relaxed it for up to 12 steps, towards 0.12 eV/Å. Atoms tagged 0 stayed where the potentials put them, and those tagged 2 moved as one body. The undoped stacks' and crystalline oxides' values were calculated beforehand in the DFT code, with the same PAW files. A threshold shift is the vacuum step of a blank, which is the same stack with a layer of HfO₂, less this stack's. The blank's layer has as many cations as this one. What HSE06 adds to the blank is taken from a blank with eight. No cell was tested for whether bonds still join the silica to the hafnia.", "check_against_measurements": "At this dose the method failed its check. With La, Al and Y, mean shifts from the blank were 0.165 V off, where predicting no shift gives 0.166, though the three came out in the measured order. From the stack with no layer, which wasn't the check's zero, they were 0.05 V off. The measured values were interpolated or scaled from other doses, and the other elements and quantities are unchecked at this one. Measured with Mg alone, in other stacks: −0.2 V (Ritzenthaler et al., ICICDT 2015) and −0.5 V (Sato et al., VLSI Symposium 2008), both at unknown doses.", "limits": "There is no silicon channel, gate metal or fixed charge, and the layer was put at the interface by hand. The potentials have no explicit long-range electrostatics. PET-MAD's energies favour large dipoles more than r²SCAN's do, so it probably exaggerates differences between layers. The slab's free faces can set its gap. The melt's height is fixed by an assumed volume for each oxide, which the added thickness mostly repeats.", "note": "This is one small glass. Its step scatters from glass to glass by 0.6 to 1.2 V, depending on the layer, so only the mean of many is a prediction. A state's shares are as the DFT code divides it among the atoms, and another division would give other shares.", "zero_of_the_shifts": "The blank only adds HfO₂ to HfO₂, which should shift nothing, yet its vacuum step lies 0.21 ± 0.05 V from that of the stack with no layer, for an unknown cause. So the zero of these shifts is unsure by about that much, and those from the blank were mostly more negative than the measured ones.", "threshold_shift_of_all_cells_V": {"mean": -0.235, "standard_error": 0.078, "cells": 127, "mean_from_the_stack_with_no_layer": -0.021}, "r2SCAN": {"vacuum_step_hafnia_less_silica_eV": -2.116, "slab_gap_eV": 3.418, "highest_filled_state_shares": {"O": 0.93, "Si": 0.02, "Hf": 0.03, "Mg": 0.02}, "lowest_empty_state_shares": {"O": 0.39, "Si": 0.0, "Hf": 0.61, "Mg": 0.0}, "threshold_shift_V": 0.584, "largest_force_left_eV_per_angstrom": 0.095, "dopants": {"Mg": {"effective_coordination_number": 4.14, "oxygen_bond_angstrom": 2.013, "share_of_its_oxygens_on_Si": 0.47, "share_of_its_oxygens_on_Hf": 0.73}}, "Si_O_Si_bridges": 41, "oxygens_on_one_Si": 14, "O_O_bonds": 0}, "structure_from_the_learned_potentials": {"cell_angstrom": [10.5, 10.5, 27.0], "elements": "O O O O O O Si O Si Si Si O O O O O Si Si Si O O O O O O Si Si Si O O O Si O O O O Si O O O O Si O O O O Si Si O O Si Si O O Si O O O O O Si Si Si Si O O O Si O O O Si O O Hf O O Hf Hf Hf O O O Hf O O O O Hf O O O Hf O O Hf O O O O Hf O Hf O O Hf O O O O O O Hf Hf Hf O Hf Hf O O O Hf Hf O Hf O O O Hf O Hf O O O O O O O O Hf Hf O O Hf O O Mg Mg O O Mg Mg", "tags": "01000110010010111010110110011101111010000110111101110000110000011010101022221112112112212212212122211122122221112211111112221112121121212122221111111111", "positions_angstrom": [[2.609, 7.785, 8.139], [6.391, 6.124, 11.387], [5.663, 5.964, 8.356], [4.306, 8.141, 6.191], [8.296, 1.01, 6.028], [7.892, 8.415, 11.729], [8.66, 1.206, 13.262], [8.242, 5.737, 7.351], [5.286, 4.387, 8.29], [0.102, 5.901, 10.993], [10.488, 8.053, 6.305], [6.395, 3.799, 7.281], [3.561, 2.231, 11.087], [2.153, 3.563, 5.571], [5.586, 3.955, 9.843], [1.254, 9.741, 9.356], [2.904, 3.652, 11.452], [8.825, 5.439, 5.865], [1.246, 8.135, 8.994], [3.838, 4.085, 7.628], [5.169, 0.5, 10.489], [6.25, 3.83, 12.518], [0.274, 1.742, 5.861], [5.03, 1.428, 13.114], [7.686, 0.388, 12.232], [6.728, 1.001, 6.358], [0.624, 3.317, 6.105], [3.775, 6.208, 16.395], [7.893, 7.032, 9.506], [9.615, 10.307, 10.604], [6.477, 1.127, 7.986], [5.903, 0.095, 9.13], [2.161, 3.388, 12.856], [7.245, 9.882, 9.686], [4.002, 4.866, 11.662], [6.797, 8.0, 7.375], [0.767, 3.529, 9.3], [1.538, 8.068, 5.787], [9.853, 0.628, 8.055], [2.889, 5.972, 6.116], [6.051, 10.086, 5.934], [2.543, 9.853, 13.612], [0.588, 1.955, 9.768], [4.785, 4.361, 5.211], [3.241, 10.262, 12.191], [2.139, 4.002, 10.043], [4.273, 0.964, 11.762], [0.101, 0.414, 9.468], [9.567, 6.902, 5.567], [10.264, 4.628, 9.986], [8.106, 9.889, 11.045], [7.773, 6.922, 11.096], [9.976, 4.324, 5.535], [4.895, 9.647, 8.255], [7.15, 6.618, 8.168], [6.222, 2.207, 5.374], [7.208, 7.493, 17.962], [1.412, 8.679, 13.405], [7.487, 4.775, 5.102], [0.604, 3.731, 7.659], [3.409, 4.463, 6.094], [5.507, 8.925, 6.937], [6.265, 3.812, 5.66], [5.591, 4.696, 11.328], [5.611, 10.276, 16.356], [0.049, 7.833, 7.957], [9.251, 2.49, 12.577], [2.859, 7.511, 6.555], [9.12, 6.224, 11.616], [9.984, 9.557, 5.956], [9.748, 0.092, 13.891], [9.77, 0.587, 6.448], [8.878, 3.584, 19.884], [1.885, 8.835, 19.891], [7.129, 10.248, 20.369], [3.629, 1.189, 21.898], [0.179, 4.547, 18.334], [3.725, 0.424, 16.006], [1.732, 2.853, 17.905], [5.38, 2.336, 21.472], [5.153, 7.171, 16.488], [4.159, 5.081, 17.56], [3.634, 8.88, 21.849], [0.238, 0.972, 15.713], [10.498, 7.369, 17.761], [1.882, 6.113, 20.081], [7.131, 6.439, 21.894], [9.042, 10.134, 16.229], [7.13, 4.998, 20.368], [1.881, 3.585, 19.887], [9.021, 4.995, 16.415], [5.383, 3.582, 19.885], [3.63, 10.248, 20.373], [0.355, 6.705, 14.881], [8.88, 8.833, 19.888], [7.234, 6.068, 16.496], [0.132, 6.439, 21.896], [5.379, 0.861, 20.084], [7.131, 1.19, 21.894], [7.613, 1.636, 14.542], [0.54, 5.731, 16.622], [1.839, 4.115, 16.408], [8.879, 2.336, 21.469], [3.632, 3.63, 21.843], [7.062, 4.81, 18.19], [1.883, 7.584, 21.474], [1.881, 0.862, 20.083], [0.13, 1.19, 21.896], [3.632, 6.437, 21.894], [3.635, 9.382, 14.74], [6.2, 4.419, 15.658], [3.317, 5.872, 14.901], [0.13, 10.25, 20.372], [3.631, 4.998, 20.368], [10.062, 8.597, 14.715], [2.136, 0.774, 14.412], [5.336, 3.429, 17.485], [8.887, 8.74, 17.733], [7.154, 2.35, 17.374], [3.576, 9.59, 17.888], [4.455, 2.377, 15.556], [5.381, 7.585, 21.47], [1.881, 2.336, 21.472], [0.13, 8.881, 21.847], [5.587, 8.808, 17.728], [7.227, 10.003, 18.262], [10.21, 2.115, 17.423], [8.88, 0.86, 20.081], [1.631, 8.721, 17.752], [5.379, 8.833, 19.885], [6.01, 2.823, 14.172], [0.345, 2.68, 14.816], [5.381, 6.11, 20.079], [0.1, 9.9, 18.357], [7.128, 8.881, 21.844], [3.722, 2.425, 18.095], [7.131, 3.632, 21.846], [1.954, 1.099, 16.869], [0.128, 3.632, 21.843], [0.13, 5.0, 20.369], [8.881, 7.585, 21.473], [8.881, 6.112, 20.082], [0.931, 9.304, 15.928], [8.792, 3.492, 17.794], [0.906, 5.507, 12.324], [2.425, 6.918, 17.098], [7.364, 0.655, 16.435], [0.196, 3.601, 13.055], [0.892, 7.151, 10.25], [8.482, 7.645, 15.75], [2.385, 2.977, 14.73], [1.934, 6.62, 13.645]]}, "structure_after_r2SCAN": {"cell_angstrom": [10.5, 10.5, 27.0], "elements": "O O O O O O Si O Si Si Si O O O O O Si Si Si O O O O O O Si Si Si O O O Si O O O O Si O O O O Si O O O O Si Si O O Si Si O O Si O O O O O Si Si Si Si O O O Si O O O Si O O Hf O O Hf Hf Hf O O O Hf O O O O Hf O O O Hf O O Hf O O O O Hf O Hf O O Hf O O O O O O Hf Hf Hf O Hf Hf O O O Hf Hf O Hf O O O Hf O Hf O O O O O O O O Hf Hf O O Hf O O Mg Mg O O Mg Mg", "tags": "01000110010010111010110110011101111010000110111101110000110000011010101022221112112112212212212122211122122221112211111112221112121121212122221111111111", "positions_angstrom": [[2.609, 7.785, 8.139], [6.403, 6.152, 11.411], [5.663, 5.964, 8.356], [4.306, 8.141, 6.191], [8.296, 1.01, 6.028], [7.958, 8.419, 11.728], [8.664, 1.244, 13.062], [8.242, 5.737, 7.351], [5.286, 4.387, 8.29], [0.104, 5.901, 10.937], [10.488, 8.053, 6.305], [6.395, 3.799, 7.281], [3.662, 2.268, 10.939], [2.153, 3.563, 5.571], [5.631, 3.962, 9.824], [1.278, 9.755, 9.325], [2.947, 3.656, 11.323], [8.825, 5.439, 5.865], [1.251, 8.15, 8.979], [3.838, 4.085, 7.628], [5.277, 0.501, 10.479], [6.253, 3.819, 12.433], [0.274, 1.742, 5.861], [4.973, 1.409, 13.066], [7.64, 0.418, 12.093], [6.728, 1.001, 6.358], [0.624, 3.317, 6.105], [3.776, 6.224, 16.167], [7.9, 7.018, 9.509], [9.637, 10.286, 10.575], [6.477, 1.127, 7.986], [5.941, 0.068, 9.105], [2.166, 3.333, 12.68], [7.273, 9.798, 9.613], [4.006, 4.896, 11.577], [6.797, 8.0, 7.375], [0.766, 3.521, 9.275], [1.538, 8.068, 5.787], [9.853, 0.628, 8.055], [2.889, 5.972, 6.116], [6.051, 10.086, 5.934], [2.522, 9.852, 13.383], [0.606, 1.954, 9.766], [4.785, 4.361, 5.211], [3.225, 10.282, 11.976], [2.161, 4.017, 9.942], [4.294, 0.982, 11.66], [0.121, 0.417, 9.452], [9.567, 6.902, 5.567], [10.261, 4.62, 9.958], [8.12, 9.872, 10.974], [7.794, 6.923, 11.096], [9.976, 4.324, 5.535], [4.895, 9.647, 8.255], [7.15, 6.618, 8.168], [6.222, 2.207, 5.374], [7.215, 7.523, 17.686], [1.389, 8.689, 13.148], [7.487, 4.775, 5.102], [0.604, 3.731, 7.659], [3.409, 4.463, 6.094], [5.507, 8.925, 6.937], [6.265, 3.812, 5.66], [5.6, 4.726, 11.281], [5.617, 10.276, 16.064], [0.049, 7.833, 7.957], [9.246, 2.506, 12.338], [2.859, 7.511, 6.555], [9.139, 6.212, 11.612], [9.984, 9.557, 5.956], [9.76, 0.12, 13.647], [9.77, 0.587, 6.448], [8.875, 3.616, 19.599], [1.882, 8.867, 19.606], [7.125, 10.28, 20.084], [3.625, 1.221, 21.613], [0.162, 4.567, 18.059], [3.73, 0.424, 15.737], [1.714, 2.874, 17.644], [5.377, 2.368, 21.187], [5.151, 7.18, 16.25], [4.134, 5.122, 17.366], [3.631, 8.912, 21.564], [0.223, 0.962, 15.501], [10.507, 7.39, 17.52], [1.878, 6.145, 19.796], [7.128, 6.471, 21.608], [9.017, 10.149, 15.966], [7.127, 5.03, 20.083], [1.878, 3.617, 19.602], [9.02, 5.006, 16.136], [5.38, 3.614, 19.6], [3.626, 10.28, 20.087], [0.382, 6.73, 14.638], [8.877, 8.865, 19.602], [7.24, 6.094, 16.233], [0.128, 6.471, 21.61], [5.376, 0.893, 19.798], [7.127, 1.222, 21.609], [7.662, 1.683, 14.368], [0.53, 5.764, 16.364], [1.838, 4.145, 16.158], [8.876, 2.368, 21.184], [3.628, 3.663, 21.558], [7.078, 4.85, 17.93], [1.879, 7.616, 21.188], [1.878, 0.895, 19.798], [0.126, 1.223, 21.611], [3.629, 6.469, 21.609], [3.6, 9.345, 14.507], [6.178, 4.452, 15.451], [3.352, 5.871, 14.672], [0.127, 10.282, 20.087], [3.628, 5.03, 20.082], [10.053, 8.604, 14.405], [2.125, 0.763, 14.185], [5.302, 3.449, 17.281], [8.894, 8.762, 17.451], [7.124, 2.38, 17.127], [3.583, 9.622, 17.611], [4.441, 2.418, 15.414], [5.378, 7.617, 21.184], [1.877, 2.368, 21.186], [0.126, 8.913, 21.562], [5.587, 8.831, 17.449], [7.225, 10.028, 17.986], [10.189, 2.121, 17.193], [8.877, 0.892, 19.796], [1.628, 8.753, 17.468], [5.376, 8.865, 19.599], [6.023, 2.821, 14.062], [0.332, 2.666, 14.609], [5.378, 6.142, 19.794], [0.098, 9.936, 18.068], [7.125, 8.914, 21.559], [3.686, 2.467, 17.907], [7.127, 3.664, 21.56], [1.967, 1.122, 16.617], [0.124, 3.664, 21.557], [0.127, 5.032, 20.084], [8.878, 7.617, 21.187], [8.878, 6.144, 19.796], [0.895, 9.305, 15.66], [8.782, 3.514, 17.514], [0.946, 5.469, 12.223], [2.424, 6.95, 16.837], [7.359, 0.671, 16.209], [0.206, 3.579, 12.855], [0.888, 7.168, 10.234], [8.507, 7.648, 15.482], [2.375, 2.973, 14.54], [1.99, 6.638, 13.443]]}, "run_times": ["melt and quench of 2 cells with the learned potential PET-MAD, 64 runs (152 atoms): 2,771 to 5,399 s each on 4 vCPUs (AMD EPYC, Intel Xeon).", "r²SCAN relaxation, 128 runs (152 atoms): 72 to 537 s each on 16 vCPUs (AMD EPYC, Intel Xeon).", "HSE06 single point, 4 runs (152 atoms): 340 to 747 s each on 16 vCPUs (AMD EPYC, Intel Xeon)."]}